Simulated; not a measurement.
{"formula": "NaBaZrF7", "space_group": "Pnma", "property": "Bader charges", "method": {"name": "r²SCAN, with Bader's analysis of the density", "program": "our DFT code", "known_error": "In our tests on over 100 crystals, our DFT code's and VASP's mean charges of an element differed by 0.01 e in the median, and by about 0.3 e at most, in perchlorates, where our DFT code's match a calculation with all the electrons."}, "notes": ["A Bader charge is not an oxidation state: in a salt it's usually smaller, and in an alloy it also counts how the atoms share the space.", "Our own script averages the atoms' charges, and gives any maximum of the density on a bond between two like atoms of a non-metal or metalloid to those atoms.", "The remaining notes are on the crystal's structure and ground state.", "The gap of a halide in r²SCAN is typically 25 to 35% too narrow, by our tests."], "values": {"mean_charges_e": {"Na": 0.92, "Ba": 1.76, "Zr": 2.85, "F": -0.79}, "mean_basin_volumes_Å3": {"Na": 8.2, "Ba": 22.6, "Zr": 9.6, "F": 14.1}}, "structure": {"cell": {"a": 9.064, "b": 5.539, "c": 11.132}, "sites": [["Na", "4c", 0.136, 0.25, 0.0543], ["Ba", "4c", 0.0278, 0.25, 0.6728], ["Zr", "4c", 0.2517, 0.25, 0.3596], ["F", "4c", 0.0203, 0.25, 0.3293], ["F", "8d", 0.0745, 0.5176, 0.8879], ["F", "8d", 0.1703, 0.0088, 0.4839], ["F", "8d", 0.2222, 0.0033, 0.2235]], "relaxed_in": "r²SCAN", "starting_structure": "a measured one from the Crystallography Open Database"}, "ground_state": {"method": "r²SCAN", "program": "our DFT code", "energy_above_hull_meV_per_atom": 0, "magnetic_order": "none"}, "run_times": {"this_property": ["Our DFT code, r²SCAN single point with Bader charges (40 atoms, 72 k-points): 24 s on 16 vCPUs (AMD EPYC)."]}}